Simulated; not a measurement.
{"title": "Diffusion of Ga through Mo₃Al, by Mo vacancies", "series": ["Ga in intermetallic compounds, on a host atom's site", "Guests in Mo₃Al, on the Mo site"], "method": "Plane-wave PAW DFT in our DFT code, in a neutral periodic cell of the ideal crystal, of fixed size, at 0 K, with no zero-point energy or spin–orbit coupling. The learned potential PET-MAD-S 1.6 proposed starting structures, and gives none of the values. r²SCAN relaxed them with quicker settings: a 2×2×2 k-mesh, a smearing of 0.2 eV, coarser grids, larger cores for a host's late metals, and plane waves that fade out around 390 eV. r²SCAN's energies are single points at those structures, on a 5×5×5 mesh (interpolated from a coarser one) with that cutoff at 450 eV and a search for lower electronic and magnetic states, and are extrapolated from a smearing of 0.1 eV to none. PBEsol, RPBE and optB86b-vdW gave single points on the coarse mesh, with spin only where r²SCAN has moments and with those structures stretched to each one's own lattice, and take r²SCAN's correction for the mesh.", "search": "The potential found 12 forms and tried 73 paths between them. r²SCAN then made 13 relaxations, screened the saddles that could matter by single points, and made 10 climbing-image elastic bands, from bent starts. No saddle's vibrations were calculated. The search allows one vacancy, within 4.7 Å of the guest, and at most one host atom on a wrong site, so it leaves out clusters of vacancies. This is diffusion through the perfect lattice, while in a real film grain boundaries are often much faster.", "definitions": "The migration barrier is the highest saddle of the lowest path found on which the guest can travel without end, over the defect's lowest form. The pair has to travel as a whole, so the vacancy must also get round the guest, or leave it and come back. A binding energy is positive where the two attract. The activation energies are the highest saddle over the lone guest on its site, with and without the cost of making the vacancy, and hold at low temperature while few guests are paired. But where a vacancy costs less than the binding energy, most guests on these sites are paired in equilibrium, so the one with equilibrium vacancies counts from the pair, and equals the migration barrier. Clusters aren't allowed for. A guest that prefers another sort of site has to pay that difference too. A removed host atom goes to a reservoir at either of two limits. Each is where the host meets that pure element (body-centred cubic Mo; face-centred cubic Al) or, if that comes first, where the other element's vacancies cost nothing. Each method has its own limits, which are named as in r²SCAN. These are outer bounds, which ignore antisites, the host's other compounds and any that the guest would form. A relaxation volume is by how much the defect would swell a free crystal, and directions are on the conventional cell's three axes.", "known_errors": "Against measurements, the main method's activation energies with equilibrium vacancies, taken at a pure element's chemical potential or midway between the two and not at these records' narrower limits, were 51% off on average (2.25 eV, and at worst 101% too high, for Mo in MoSi₂) for 10 cases in TiC, ZrC, NbC, NiAl, MoSi₂, TiSi₂, CoSi₂ and TiN, and 9 were too high. That misses our mark for the values. The other functionals erred alike. The cell's size and the search's limits explain a part. The rest, which wasn't tested, is probably that real samples are off stoichiometry, and diffuse by clusters of defects or along boundaries. So diffusion in a real film may be many decades faster. The barrier wasn't checked apart from the other terms. In tests, a final mesh 1.6 times as dense moved 9 barriers by 0.01 eV on average (0.4% of their size, and 0.03 eV at most), and 21 vacancies' formation energies by 0.03 eV on average (1.4% of their size, and 0.13 eV at most). Cells of twice the size moved 14 barriers by 0.09 eV on average (3.0% of their size, and 0.39 eV at most), and 12 vacancies' formation energies by 0.07 eV on average (2.3% of their size, and 0.29 eV at most). VASP in our DFT code's place moved 7 barriers by 0.01 eV on average (0.3% of their size, and 0.02 eV at most), and 4 vacancies' formation energies by 0.01 eV on average (0.3% of their size, and 0.02 eV at most). The search can miss a lower path or form. Of 53 routes that a test searched again, twice as hard and with other potentials, 4 ended with a saddle or a resting form over 0.1 eV lower, and 2 with one that much higher, by up to 23% of the barrier. Binding energies are less sure in proportion. The denser mesh moved 7 of them by 0.03 eV on average (9% of their size, and 0.06 eV at most), and the larger cells moved 10 by 0.04 eV (10%, and 0.14 eV at most).", "doubts": ["Some of these results are doubtful; see the notes after them."], "host": {"name": "Mo₃Al", "structure": "Cr₃Si type (A15)", "space_group": "Pm-3n (223)", "r²SCAN lattice constants, Å": [4.947, 4.947, 4.947], "r²SCAN bulk modulus, GPa": 235, "supercell": "128 sites, at least 13.99 Å from their images", "formation energy, eV per atom": {"r²SCAN": -0.26, "PBEsol": -0.24, "RPBE": -0.23, "optB86b-vdW": -0.23}, "r²SCAN mean Bader charges, e": {"Mo": -0.39, "Al": 1.18}, "r²SCAN chemical potentials, in eV from the pure elements'": {"Mo-rich": {"Mo": 0.0, "Al": -1.03}, "Al-rich": {"Mo": -0.34, "Al": 0.0}}}, "values": {"migration barrier, eV": {"r²SCAN": 3.33, "PBEsol": 3.38, "RPBE": 3.12, "optB86b-vdW": 3.23}, "vacancy's formation energy, eV": {"against pure Mo": {"r²SCAN": 3.36, "PBEsol": 3.35, "RPBE": 3.05, "optB86b-vdW": 3.2}, "Mo-rich": {"r²SCAN": 3.36, "PBEsol": 3.35, "RPBE": 3.05, "optB86b-vdW": 3.2}, "Al-rich": {"r²SCAN": 3.02, "PBEsol": 3.03, "RPBE": 2.74, "optB86b-vdW": 2.9}}, "activation energy with equilibrium vacancies, eV": {"Mo-rich": {"r²SCAN": 5.57, "PBEsol": 5.59, "RPBE": 5.15, "optB86b-vdW": 5.33}, "Al-rich": {"r²SCAN": 5.23, "PBEsol": 5.28, "RPBE": 4.85, "optB86b-vdW": 5.03}}, "r²SCAN binding energy of a pair 4.63 Å apart, partly with the quicker settings, eV": 0.05, "the path's highest hop that moves the guest": {"in which": "the guest moves 2.76 Å", "its top over the lowest pair, eV": {"r²SCAN": 2.08, "PBEsol": 2.07, "RPBE": 1.87, "optB86b-vdW": 1.97}}, "directions": "That barrier is for travel in all three dimensions."}, "rates": {"about": "Each is log₁₀ of a rate in s⁻¹, as ν exp(−E/kT) with that functional's energy. ν is 3.9 THz, the frequency in a sine-shaped well of the limiting hop's r²SCAN height, length and mass. That leaves out the entropy and the number of equivalent hops, which can add two or more decades, and an error of 0.1 eV is 0.75 decades at 400 °C.", "one pair's passages over the highest saddle": {"100 °C": {"r²SCAN": -32.5, "PBEsol": -33.1, "RPBE": -29.5, "optB86b-vdW": -31.0}, "400 °C": {"r²SCAN": -12.4, "PBEsol": -12.7, "RPBE": -10.8, "optB86b-vdW": -11.6}, "800 °C": {"r²SCAN": -3.1, "PBEsol": -3.3, "RPBE": -2.1, "optB86b-vdW": -2.6}}}, "the lowest form, in r²SCAN": {"form": "The guest is on a site of Al, 0.07 Å from its centre. Empty or shared site: Mo (2.7 Å from the guest). An atom of Al (2.7 Å from the guest) stands on a site of Mo.", "guest's nearest atoms' distances, Å": {"Al": [2.67], "Mo": [2.74, 2.74, 2.77, 2.77, 2.77, 2.79, 2.79, 2.8, 2.81, 2.81]}, "guest's Bader charge, e": -0.49, "guest's Bader volume, Å³": 16.1, "guest's moment, μB": 0.0, "relaxation volume, Å³": -3.8, "atoms around the guest (x y z from it, Å)": "Al -1.08 0.00 -2.44; Mo 2.44 1.23 0.05; Mo 2.44 -1.24 0.05; Mo -0.06 2.46 1.27; Mo -0.06 -2.46 1.27; Mo 1.18 0.00 2.51; Mo -0.07 2.51 -1.22; Mo -0.07 -2.51 -1.22; Mo -1.29 0.00 2.48; Mo -2.53 -1.24 0.01; Mo -2.53 1.24 0.01"}, "the highest saddle, in r²SCAN": {"on a hop in which": "an atom of Mo moves 3.12 Å", "that atom's nearest atoms' distances, Å": {"Mo": [2.46, 2.48, 3.09, 3.12], "Al": [2.48, 2.7], "Ga": [2.49]}, "guest's nearest atoms' distances, Å": {"Mo": [2.49, 2.62, 2.63, 2.68, 2.68, 2.72, 2.74, 2.74, 2.77, 2.87], "Al": [3.09]}, "guest's Bader charge, e": -0.47, "guest's Bader volume, Å³": 14.4, "guest's moment, μB": 0.0, "relaxation volume, Å³": -1.1}, "path": {"about": "Energies here are r²SCAN's with the quicker settings, over form A, which is the lowest with the final ones. These hops can be repeated without end, and each round advances the guest by 2.47 Å along [1 0 0] on average.", "forms": {"A": {"energy, eV": 0.0, "form": "The guest is on a site of Al, 0.07 Å from its centre. Empty or shared site: Mo (2.7 Å from the guest). An atom of Al (2.7 Å from the guest) stands on a site of Mo."}, "B": {"energy, eV": 0.41, "form": "The guest is on a site of Al, 0.08 Å from its centre. Empty or shared site: Mo (2.7 Å from the guest). An atom of Al (2.8 Å from the guest) stands on a site of Mo."}, "C": {"energy, eV": 0.41, "form": "The guest is on a site of Al, 0.04 Å from its centre. Empty or shared site: Mo (2.7 Å from the guest). An atom of Al (2.8 Å from the guest) stands on a site of Mo."}, "D": {"energy, eV": 1.65, "form": "The guest is on a site of Mo, 0.1 Å from its centre. Empty or shared site: Al (2.8 Å from the guest). An atom of Al (3.2 Å from the guest) stands on a site of Mo."}, "E": {"energy, eV": 0.71, "form": "The guest is on a site of Mo, 0.08 Å from its centre. Empty site: Mo (3.1 Å from the guest)."}}, "hops": [{"from": "B", "to": "C", "in which": "an atom of Al moves 3.21 Å", "top, eV": 2.13}, {"from": "C", "to": "C", "in which": "an atom of Mo moves 2.28 Å", "top, eV": 1.75}, {"from": "C", "to": "D", "in which": "the guest moves 2.76 Å", "top, eV": 2.08}, {"from": "D", "to": "E", "in which": "an atom of Al moves 2.75 Å", "top, eV": 2.32}, {"from": "E", "to": "E", "in which": "the guest moves 3.15 Å", "top, eV": 1.96}, {"from": "E", "to": "D", "in which": "an atom of Al moves 2.75 Å", "top, eV": 2.32}, {"from": "D", "to": "C", "in which": "the guest moves 2.76 Å", "top, eV": 2.08}, {"from": "C", "to": "B", "in which": "an atom of Mo moves 3.12 Å", "top, eV": 3.28}]}, "notes_on_the_results": {"doubts": ["A host atom's hop limits the path, and atoms can take wrong sites well under its top. Cycles with two host atoms on wrong sites weren't tried, so the barrier is an upper bound.", "The host's atoms are arranged otherwise in the lowest pair than round the lone vacancy. The other methods take r²SCAN's choice for each, which may itself make their binding energies differ."]}, "run_times": ["r²SCAN relaxation of the perfect supercell, in our DFT code (128 atoms): 73 s on 16 vCPUs (AMD EPYC).", "r²SCAN single points at the full cutoff, on the fine mesh with a search for lower electronic states, and on the coarse mesh, in our DFT code, 6 runs (127 to 128 atoms): 38 to 49 s each on one H100.", "single points in PBEsol, RPBE, optB86b-vdW, in our DFT code, 4 runs (127 to 128 atoms): 11 to 22 s each on one H100.", "relaxations of a reference crystal or molecule in each functional, in our DFT code, 8 runs (1 to 8 atoms): 5 to 183 s each on 8 vCPUs (AMD EPYC).", "a search for forms and paths with the learned potential PET-MAD-S 1.6, which only proposes structures (127 atoms): 771 s on 8 vCPUs (Intel Xeon).", "a stretch of the search for the lowest path, which is many r²SCAN relaxations and elastic bands, in our DFT code (127 atoms): 218 s on one H100.", "a search for single sites' forms with the learned potential PET-MAD-S 1.6, which only proposes structures, 2 runs (127 to 128 atoms): 98 to 300 s each on 4 vCPUs (AMD EPYC).", "r²SCAN relaxations of one site, in our DFT code, 2 runs (127 to 128 atoms): 159 to 239 s each on 8 vCPUs (AMD EPYC, AMD EPYC 9755)."]}